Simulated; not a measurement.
{"property": "formation energy and charge levels of a defect in a 2D semiconductor or insulator", "host": "monolayer InSe (GaSe type)", "formula": "InSe", "defect": "an adatom of Y", "symbol": "Y_ad", "series": ["Adatoms on monolayer InSe, with what is put in changing", "Monolayers with Y as an adatom, with the host changing"], "method": "Plane-wave PAW DFT in our DFT code, on a free-standing monolayer that repeats only in its plane, with no symmetry and no vibrations. r²SCAN+rVV10 made 106 rough relaxations in a cell of 36 sites at one k-point, from different sites, remade bonds, random moves and net spins, and from the lowest neutral shapes among 120 relaxations in the learned potential PET-MAD and in another. r²SCAN+rVV10 relaxed the lowest few at each charge in the main cell of 144 sites at Γ, and HSE06, which has no dispersion here, relaxed the lowest few of those, and each charge's shape at the next. r²SCAN+rVV10 also tried HSE06's lowest. rev-vdW-DF2 relaxed only r²SCAN+rVV10's lowest, or failing that HSE06's. Each of these three functionals has its own lattice, which is held. Forces were brought under 0.025 eV/Å. The charges from −2 to +2 were tried. The screened hybrid is a single point on HSE06's structure. It is r²SCAN with a share of exact exchange that follows the sheet's calculated screening, from 14% at short range to 100% at long range. Spin–orbit coupling is only in the values that name it, which are single points with any moment along the normal. Each listed charge's lowest state in the main cell was tested by our DFT code's search for lower electronic states. A charged cell is corrected to a lone defect by our own form of the dielectric-slab correction (after Komsa and others, Phys. Rev. X 4, 031044), with r²SCAN+rVV10's static polarisabilities and the far atoms' potentials.", "lab_check_and_known_error": "This kind missed its lab check for levels, sites and ionisation energies, and passed it for the type of doping. The levels were measured by tunnelling in Mo and W dichalcogenides on substrates, while these sheets are free, and are themselves uncertain by 0.1 to 0.35 eV. With spin–orbit shifts added, HSE06's one-electron levels missed 21 measured depths by 0.30 eV on average (14% of the gap, against a mark of 10%), mostly by being shallower, and ordered 87% of clearly different pairs rightly. Its charge transition levels missed 12 by 0.29 eV (15%), the screened hybrid's by 0.27 (14%), and both ordered only 55% rightly. HSE06 had the measured type of doping in 24 of 26 cases, and the site, shape or spin in 10 of 14, some of them measured on thicker crystals, and two hosts' ionisation energies missed by 3% on average. Before doubtful measurements were set aside those were 25 of 29, 10 of 15 and, for three hosts, 6%. No formation energy was checked against a measurement. In r²SCAN+rVV10, and mostly in Mo and W dichalcogenides, a cell about twice as large moved formation energies and levels by 0.02 eV on average (under 1% of the mean energy or gap), though a shallow carrier's can move by 0.2. In that functional VASP repeated 49 formation energies to 0.02 eV on average (0.7% of their mean size), and 99 levels to under 0.01 eV (0.3% of the gap). In 59 cases from across this kind, a search with three times the starts found an HSE06 state that was over 0.1 eV lower (4% of a typical gap) at 10 of 195 charges, by up to 0.85 eV, though at none in a Mo or W dichalcogenide.", "definitions": "A defect counts as named while its guests stay near their sites and no other atom leaves its own by most of a bond. Other defects of the same atoms, such as swaps, weren't searched in full. Charge transition levels are thermodynamic, between the lowest shapes and spins found at each charge, and include the weakly screened energy of charging a sheet in vacuum. Of the band gaps, only the screened hybrid's and G₀W₀'s have that energy too, so a level just beyond another method's edge (a negative depth) can be inside a free sheet's gap. The screened hybrid's depths can be a few tenths of an eV too large, as its gap is mostly wider than G₀W₀'s and lacks spin–orbit coupling. A substrate or a dielectric would narrow the gap, and make donors and acceptors shallower. A carrier spreads over the cell if its mean weight on the outer half of the atoms is over 60% of that on all. A charge that is only such a carrier isn't counted, and a method that doesn't hold a charge has no value for its levels. A defect that is positive at mid-gap acts as a donor, and one that is negative as an acceptor, while a neutral one may still be a deep trap. There two charges are given where a level lies within 0.1 eV, and a neutral defect's spread carrier counts as given up. The screening length is 2π times the in-plane polarisability. One-electron levels are Kohn–Sham eigenvalues above that method's valence band, aligned by the far atoms with no charge correction. They're among the ten bands on either side of the last filled one, less those that spread over the cell. Without spin or spin–orbit coupling each holds two electrons. HSE06's solid reservoirs have r²SCAN+rVV10's cells, which are scaled to its own minimum unless they hold layers, chains or molecules. In a limit that is rich in one of the host's elements, the monolayer sets the other's, and no further compound is considered. A method in which the monolayer is unstable against its elements has no such limits. Heights count from the bent sheet, and nearest atoms are in Å from the defect's middle, with z along the normal. Moments are Hirshfeld's. A small v is a vacancy.", "notes": ["In HSE06 and r²SCAN+rVV10 neutral Y_ad is metastable, since the same atoms are lower as another defect, which is described at the end. No barrier between them was calculated, and no other neutral value is of that form.", "In r²SCAN+rVV10 the level to the charge -2 lies well inside the conduction band, and isn't listed.", "The charge +3 wasn't tried, and may be stable too.", "In HSE06 the charge +2 is stable over less than 0.15 eV, which is within the method's error.", "In HSE06 the charge -1 is stable over less than 0.15 eV, which is within the method's error."], "host_values": {"lattice_constants_Å": {"HSE06": [4.039], "r²SCAN+rVV10": [4.007], "rev-vdW-DF2": [4.049]}, "bonds_in_HSE06_Å": {"In–Se": [2.65], "In–In": [2.8]}, "band_gap_eV": {"HSE06": 2.27, "screened hybrid": 3.18, "r²SCAN+rVV10": 2.07, "rev-vdW-DF2": 1.46, "r²SCAN+rVV10 with spin–orbit coupling": 2.05, "G₀W₀ from r²SCAN, on HSE06's structure": 3.02}, "valence_band_from_the_vacuum_eV": {"HSE06": -6.43, "screened hybrid": -6.95, "r²SCAN+rVV10": -6.27, "rev-vdW-DF2": -6.16, "r²SCAN+rVV10 with spin–orbit coupling": -6.24}, "static_screening_length_in_r²SCAN+rVV10_Å": 40.1, "carriers_trapped_by_the_perfect_sheet": {"about": "In the same cells and methods, the sheet with no defect was searched for a pair of holes or of electrons that traps itself, from joined atoms and broken bonds, and in HSE06 for a single carrier, from a few distortions. A positive depth means that they are lower trapped than in the band, and a negative one that the state is metastable. No barrier to trapping was calculated, and none of this was checked against a measurement.", "states": [{"carriers": "a hole", "structure_in_HSE06": "No bond is made or broken. The largest moment is 0.09 μB, on Se.", "transition": "(+1/0)", "above_the_valence_band_eV": {"HSE06": -0.24, "screened hybrid": 0.2}}, {"carriers": "two holes", "structure_in_HSE06": "One In lies 1.09 Å outwards from a site of In, with 3 Se at 2.52 Å. One In lies 1.09 Å outwards from a site of In, with 3 Se at 2.52 Å. Those two sites are 2.80 Å apart, one above the other.", "transition": "(+2/0)", "above_the_valence_band_eV": {"HSE06": -0.41, "screened hybrid": -0.05, "r²SCAN+rVV10": -0.74}}]}, "formation_energy_eV_per_formula_unit": {"HSE06": -1.29, "r²SCAN+rVV10": -1.2, "rev-vdW-DF2": -0.89}}, "formation_energy_when_neutral_eV": {"caution": "Some of these results are doubtful; see the notes after them.", "from hcp Y": {"HSE06": 0.77, "r²SCAN+rVV10": 0.78, "rev-vdW-DF2": 0.65}, "notes_on_the_results": {"caution": ["In HSE06 the neutral adatom has moved one of the sheet's atoms 1.2 Å off its site, so this isn't a plain adatom's value. At the charge 0 the same atoms were 0.1 eV lower as another defect, in HSE06, which isn't counted."]}}, "energy_released_as_the_free_neutral_atom_joins_the_sheet_eV": {"HSE06": 3.17, "r²SCAN+rVV10": 3.52, "rev-vdW-DF2": 3.58}, "charge_with_the_Fermi_level_at_mid_gap": {"HSE06": "+1", "screened hybrid": "+1", "r²SCAN+rVV10": "+1", "rev-vdW-DF2": "+1"}, "charges_stable_within_the_gap": {"HSE06": [2, 1, 0, -1], "screened hybrid": [2, 1, 0, -1]}, "charge_transition_levels": [{"transition": "(+2/+1)", "from_the_vacuum_eV": {"HSE06": -6.34, "screened hybrid": -6.33, "r²SCAN+rVV10": -6.33, "rev-vdW-DF2": -6.49, "r²SCAN+rVV10 with spin–orbit coupling": -6.33}, "above_the_valence_band_eV": {"HSE06": 0.1, "screened hybrid": 0.61, "r²SCAN+rVV10": -0.06, "rev-vdW-DF2": -0.33, "r²SCAN+rVV10 with spin–orbit coupling": -0.09}, "below_the_conduction_band_eV": {"HSE06": 2.17, "screened hybrid": 2.57, "r²SCAN+rVV10": 2.13, "rev-vdW-DF2": 1.79, "r²SCAN+rVV10 with spin–orbit coupling": 2.14}}, {"transition": "(+1/0)", "caution": "Some of these results are doubtful; see the notes after them.", "from_the_vacuum_eV": {"HSE06": -4.82, "screened hybrid": -4.91, "r²SCAN+rVV10": -4.88, "rev-vdW-DF2": -4.94, "r²SCAN+rVV10 with spin–orbit coupling": -4.88}, "above_the_valence_band_eV": {"HSE06": 1.61, "screened hybrid": 2.03, "r²SCAN+rVV10": 1.39, "rev-vdW-DF2": 1.22, "r²SCAN+rVV10 with spin–orbit coupling": 1.36}, "below_the_conduction_band_eV": {"HSE06": 0.65, "screened hybrid": 1.15, "r²SCAN+rVV10": 0.68, "rev-vdW-DF2": 0.25, "r²SCAN+rVV10 with spin–orbit coupling": 0.69}, "notes_on_the_results": {"caution": ["In HSE06 the neutral adatom has moved one of the sheet's atoms 1.2 Å off its site, so this level may join two forms. At the charge 0 the same atoms were 0.1 eV lower as another defect, in HSE06, which isn't counted."]}}, {"transition": "(0/-1)", "caution": "Some of these results are doubtful; see the notes after them.", "from_the_vacuum_eV": {"HSE06": -4.31, "screened hybrid": -4.32, "r²SCAN+rVV10": -4.37, "rev-vdW-DF2": -4.6, "r²SCAN+rVV10 with spin–orbit coupling": -4.36}, "above_the_valence_band_eV": {"HSE06": 2.12, "screened hybrid": 2.62, "r²SCAN+rVV10": 1.9, "rev-vdW-DF2": 1.56, "r²SCAN+rVV10 with spin–orbit coupling": 1.88}, "below_the_conduction_band_eV": {"HSE06": 0.15, "screened hybrid": 0.56, "r²SCAN+rVV10": 0.17, "rev-vdW-DF2": -0.1, "r²SCAN+rVV10 with spin–orbit coupling": 0.17}, "notes_on_the_results": {"caution": ["In HSE06 the neutral adatom has moved one of the sheet's atoms 1.2 Å off its site, so this isn't a plain adatom's value. At the charge 0 the same atoms were 0.1 eV lower as another defect, in HSE06, which isn't counted. At the charge -1 the same atoms were 1.0 eV lower as another defect, in r²SCAN+rVV10's rough search, which isn't counted."]}}], "agreement_of_the_methods": "HSE06, r²SCAN+rVV10 and rev-vdW-DF2 agree on the sign of the formation energy from the elements, and span 0.13 eV, or 17% of the largest. HSE06, screened hybrid, r²SCAN+rVV10 and rev-vdW-DF2 agree on its charge at mid-gap. From the vacuum, the 4 functionals' (+2/+1) levels span 0.16 eV, or 7% of HSE06's gap. From the vacuum, the 4 functionals' (+1/0) levels span 0.12 eV, or 5% of HSE06's gap. From the vacuum, the 4 functionals' (0/-1) levels span 0.29 eV, or 13% of HSE06's gap.", "states": [{"charge": 2, "method": "HSE06", "net_spin_μB": 1, "structure": "One Y lies 1.47 Å beyond the sheet's outer plane of atoms, in a hollow, with 3 Se at 2.77 Å and 3 In at 3.72 Å.", "largest_moments_μB": ["Y 0.79"], "Bader_charges_e": ["Y +1.49"], "one_electron_levels_in_the_gap_eV": {"HSE06": ["1.63: up, filled, 76% on Y, 15% on Se, 9% on In"], "r²SCAN+rVV10 with spin–orbit coupling": ["1.59: filled"]}, "charge_correction_eV": 2.9, "nearest_atoms": ["Y 0.00 0.00 4.00", "Se 2.01 1.16 2.49", "Se -2.01 1.16 2.49", "Se 0.00 -2.32 2.49", "In -2.12 -1.22 1.19", "In 2.12 -1.22 1.19", "In 0.00 2.44 1.19"], "next_states_found": [{"higher_by_eV": {"HSE06": 0.03}, "net_spin_μB": 1, "structure": "One Y lies 1.09 Å beyond the sheet's outer plane of atoms, in a hollow, with 3 Se at 2.69 (×2) and 2.70 Å and 3 In at 3.11 and 3.58 (×2) Å."}, {"higher_by_eV": {"HSE06": 0.06}, "net_spin_μB": 1, "structure": "One Y lies 1.30 Å beyond the sheet's outer plane of atoms, in line with a site of In along the normal, with 3 Se at 2.73 Å and 1 In at 2.91 Å."}]}, {"charge": 1, "method": "HSE06", "net_spin_μB": 0, "structure": "One Y lies 1.07 Å beyond the sheet's outer plane of atoms, in a hollow, with 3 Se at 2.71 and 2.74 (×2) Å and 1 In at 2.86 Å. Of the host's atoms, these have drawn apart: In–Se from 2.65 to 3.12 Å and In–Se from 2.65 to 3.86 Å. The sheet bends by 0.2 Å across the cell.", "Bader_charges_e": ["Y +1.76"], "one_electron_levels_in_the_gap_eV": {"HSE06": ["0.53: filled, 45% on In, 36% on Se, 19% on Y"], "r²SCAN+rVV10 with spin–orbit coupling": ["0.50 (×2): filled"]}, "charge_correction_eV": 0.78, "nearest_atoms": ["Y 0.00 0.00 3.59", "Se -0.02 2.70 3.40", "Se 2.03 -1.56 2.60", "Se -2.03 -1.54 2.56", "In 0.01 -0.09 0.74"], "next_states_found": [{"higher_by_eV": {"HSE06": 0.03}, "net_spin_μB": 0, "structure": "One Y lies 1.00 Å beyond the sheet's outer plane of atoms, in a hollow, with 3 Se at 2.70 (×2) and 2.76 Å and 3 In at 2.95 and 3.50 (×2) Å. Of the host's atoms, these have drawn apart: In–Se from 2.65 to 3.44 Å and In–Se from 2.65 to 3.45 Å."}, {"higher_by_eV": {"HSE06": 1.09}, "net_spin_μB": 2, "structure": "One Y lies 1.46 Å beyond the sheet's outer plane of atoms, in a hollow, with 3 Se at 2.76 Å and 3 In at 3.72 Å."}]}, {"charge": 0, "method": "HSE06", "net_spin_μB": 1, "structure": "One In lies 0.83 Å inwards and 0.93 Å sideways from a site of In, with 2 In at 2.72 and 3.31 Å and 1 Y at 2.92 Å. From it, that site's other neighbours are 3 Se at 3.29, 3.81 and 4.27 Å. One Y lies 1.97 Å outwards and 0.22 Å sideways from a site of In, with 3 Se at 2.74 (×2) and 2.76 Å and 1 In at 2.92 Å.", "largest_moments_μB": ["In 0.33", "Y 0.20", "In 0.05"], "Bader_charges_e": ["In -0.15", "Y +1.74"], "one_electron_levels_in_the_gap_eV": {"HSE06": ["0.71: up, filled, 46% on In, 37% on Se, 18% on Y", "1.48: up, filled, 61% on In, 26% on Se, 12% on Y", "0.89: down, filled, 49% on In, 38% on Se, 13% on Y"], "r²SCAN+rVV10 with spin–orbit coupling": ["0.05 (×2): filled", "0.58: filled", "0.72: filled", "1.32: filled", "1.86: empty"]}, "nearest_atoms": ["In 0.02 -0.58 0.51", "Y -0.11 0.24 3.31", "In 0.27 0.40 -2.02", "Se -2.51 -1.08 3.32", "Se 0.09 2.94 2.93", "Se 2.36 -0.89 2.80", "In -1.95 -3.03 1.55", "In 2.11 -3.14 1.36", "In -1.94 -3.03 -1.30", "In 2.12 -3.03 -1.47", "Se -2.03 -0.85 -2.81", "In 2.07 3.81 1.37", "In -1.90 3.81 1.41", "In -3.95 0.28 1.53", "In 4.16 0.35 1.28"], "next_states_found": [{"higher_by_eV": {"HSE06": 0.09}, "net_spin_μB": 1, "structure": "One Se lies 1.70 Å outwards and 0.86 Å sideways from a site of Se, with 1 Y at 2.60 Å and 1 In at 2.63 Å. From it, that site's other neighbours are 2 In at 4.16 Å. One Y lies 0.92 Å beyond the sheet's outer plane of atoms, with 3 Se at 2.60 and 2.88 (×2) Å and 4 In at 3.07 (×2), 3.83 and 3.86 Å. The sheet bends by 0.2 Å across the cell."}, {"higher_by_eV": {"HSE06": 0.19}, "net_spin_μB": 1, "structure": "One Y lies 1.06 Å beyond the sheet's outer plane of atoms, in a hollow, with 4 Se at 2.70, 2.74, 2.80 and 3.33 Å and 3 In at 2.89, 3.54 and 3.80 Å. Of the host's atoms, these have drawn apart: In–Se from 2.65 to 3.17 Å, In–Se from 2.65 to 3.46 Å and In–Se from 2.65 to 3.86 Å. The sheet bends by 0.2 Å across the cell."}]}, {"charge": -1, "method": "HSE06", "net_spin_μB": 0, "structure": "One Se lies 0.93 Å outwards and 1.09 Å sideways from a site of Se, with 2 In at 2.64 and 2.72 Å and 1 Y at 2.77 Å. From it, that site's other neighbours are 1 In at 3.93 Å. One Se lies 0.84 Å outwards and 0.91 Å sideways from a site of Se, with 2 In at 2.60 and 2.72 Å and 1 Y at 2.73 Å. From it, that site's other neighbours are 1 In at 4.05 Å. One Y lies 1.09 Å beyond the sheet's outer plane of atoms, in a hollow, with 4 Se at 2.73, 2.77 (×2) and 3.07 Å and 2 In at 2.87 and 3.47 Å. Around a taken site of Se, In–In has closed from 4.04 to 3.52 Å. Those two sites are 4.03 Å apart, in one plane of atoms. Of the host's atoms, these have drawn together: In–In from 4.04 to 2.95 Å. Of the host's atoms, these have drawn apart: In–Se from 2.65 to 3.14 Å. The sheet bends by 0.2 Å across the cell.", "Bader_charges_e": ["Se -0.95", "Se -0.97", "Y +1.76"], "one_electron_levels_in_the_gap_eV": {"HSE06": ["0.12: filled, 64% on Se, 35% on In", "0.91: filled, 47% on In, 36% on Se, 17% on Y", "1.08: filled, 57% on In, 41% on Se"], "r²SCAN+rVV10 with spin–orbit coupling": ["0.13 (×2): filled", "0.82 (×2): filled", "1.06 (×2): filled"]}, "charge_correction_eV": 0.6, "nearest_atoms": ["Se 1.58 -0.15 3.64", "Se -1.88 1.07 3.57", "Y -0.86 -1.46 3.71", "In 2.94 -1.36 1.62", "In 0.23 1.26 1.86", "In 4.55 1.10 1.39", "In -3.55 1.53 1.63", "Se 0.71 -3.40 2.48", "In -1.07 -1.85 0.87", "Se -3.19 -3.07 2.54", "Se -3.63 3.96 2.71", "Se 0.54 3.81 2.77", "Se 4.56 3.53 2.64", "Se -5.61 0.28 2.70", "Se 4.67 -3.16 2.70"], "next_states_found": [{"higher_by_eV": {"HSE06": 0.39}, "net_spin_μB": 2, "structure": "One In lies 0.77 Å inwards and 0.79 Å sideways from a site of In, with 3 In at 2.71 and 3.10 (×2) Å and 1 Y at 2.90 Å. From it, that site's other neighbours are 2 Se at 3.99 Å. One Se lies 1.15 Å outwards and 0.58 Å sideways from a site of Se, with 1 Y at 2.71 Å and 2 In at 2.82 Å. One Y lies 2.06 Å outwards and 0.22 Å sideways from a site of In, with 3 Se at 2.71 and 2.78 (×2) Å and 3 In at 2.90 and 3.92 (×2) Å. Around a taken site of Se, In–In has closed from 4.04 to 3.48 Å. Those two sites are 2.64 Å apart."}]}], "lowest_neutral_shapes_of_the_search": [{"method": "r²SCAN+rVV10, roughly, in the small cell", "above_the_lowest_eV": 0.0, "net_spin_μB": 1, "structure": "One Se lies 1.04 Å outwards and 0.78 Å sideways from a site of Se, with 2 In at 2.66 and 2.93 Å and 1 Y at 2.69 Å. From it, that site's other neighbours are 1 In at 3.92 Å. One Y lies 0.92 Å beyond the sheet's outer plane of atoms, in a hollow, with 3 Se at 2.69, 2.74 and 2.78 Å and 3 In at 2.88 and 3.92 (×2) Å. Of the host's atoms, these have drawn together: In–In from 4.01 to 3.05 Å. Of the host's atoms, these have drawn apart: In–Se from 2.64 to 3.96 Å."}, {"method": "r²SCAN+rVV10, roughly, in the small cell", "above_the_lowest_eV": 0.01, "net_spin_μB": 1, "structure": "One Se lies 1.66 Å outwards and 1.00 Å sideways from a site of Se, with 1 Y at 2.60 Å and 1 In at 2.64 Å. From it, that site's other neighbours are 2 In at 3.96 and 4.28 Å. One Y lies 0.96 Å beyond the sheet's outer plane of atoms, with 3 Se at 2.60 and 2.88 (×2) Å and 4 In at 3.02, 3.12, 3.77 and 3.86 Å. Around a taken site of Se, In–In has closed from 4.01 to 3.38 Å and In–In has closed from 4.01 to 3.49 Å."}, {"method": "r²SCAN+rVV10, roughly, in the small cell", "above_the_lowest_eV": 0.04, "net_spin_μB": 1, "structure": "One Se lies 1.05 Å outwards and 0.86 Å sideways from a site of Se, with 1 Y at 2.66 Å and 2 In at 2.74 and 2.84 Å. From it, that site's other neighbours are 1 In at 3.72 Å. One Y lies 1.04 Å beyond the sheet's outer plane of atoms, in a hollow, with 3 Se at 2.66, 2.70 and 2.77 Å and 3 In at 3.02, 3.34 and 3.54 Å. Around a taken site of Se, In–In has closed from 4.01 to 3.31 Å and In–In has closed from 4.01 to 3.50 Å. Of the host's atoms, these have drawn apart: In–Se from 2.64 to 3.42 Å."}, {"method": "r²SCAN+rVV10, roughly, in the small cell", "above_the_lowest_eV": 0.31, "net_spin_μB": 1, "structure": "One Se lies 0.69 Å outwards and 0.84 Å sideways from a site of Se, with 2 In at 2.63 and 2.67 Å and 1 Y at 2.71 Å. From it, that site's other neighbours are 1 In at 3.83 Å. One Y lies 1.10 Å beyond the sheet's outer plane of atoms, in a hollow, with 4 Se at 2.71, 2.74, 2.88 and 3.07 Å and 2 In at 2.88 and 3.55 Å. Around a taken site of Se, In–In has closed from 4.01 to 3.51 Å. Of the host's atoms, these have drawn apart: In–Se from 2.64 to 3.35 Å. The sheet bends by 0.1 Å across the cell."}], "the_same_neutral_atoms_as_another_defect": {"lower_by_eV": {"HSE06": 0.13, "r²SCAN+rVV10": 0.13}, "method": "HSE06", "net_spin_μB": 1, "structure": "One In lies 0.76 Å inwards and 0.75 Å sideways from a site of Se, with 1 Se at 2.60 Å, 3 In at 2.88 (×2) and 2.97 Å and 1 Y at 3.58 Å. One Se lies 1.76 Å outwards and 1.35 Å sideways from a site of Se, with 1 Y at 2.58 Å and 1 In at 2.60 Å. One Y lies 1.05 Å beyond the sheet's outer plane of atoms, in a hollow, with 4 Se at 2.58, 2.67 (×2) and 3.20 Å and 3 In at 3.58 and 3.90 (×2) Å. A site of In is empty, and around it Se–Se is 4.70 Å, against 4.04 Å in the perfect sheet. Those two sites are 2.64 Å apart."}, "run_times": ["r²SCAN+rVV10 single point in our DFT code (36 atoms): 12 s on 4 vCPUs (AMD EPYC).", "r²SCAN+rVV10 rough relaxations of the search, up to eight in turn, in our DFT code, 21 runs (37 atoms): 124 to 6,149 s each on 4 vCPUs (AMD EPYC, Intel Xeon).", "relaxations with a learned potential, and not DFT (37 atoms): 14 s on one shared H100.", "relaxations with the learned potential PET-MAD, and not DFT (37 atoms): 112 s on 16 vCPUs (AMD EPYC).", "r²SCAN+rVV10 single point in our DFT code, 6 runs (144 to 145 atoms): 79 to 934 s each on 16 vCPUs (AMD EPYC, AMD EPYC 9755, Intel Xeon).", "r²SCAN+rVV10 relaxation in our DFT code, 19 runs (145 atoms): 124 to 2,250 s each on 16 vCPUs (AMD EPYC, Intel Xeon).", "HSE06 single point in our DFT code (144 atoms): 15 s on one H200.", "HSE06 relaxation in our DFT code, 19 runs (145 atoms): 16 to 44 s each on one H100.", "r²SCAN+rVV10 relaxation in our DFT code, in which at least one calculation stopped for want of memory (145 atoms): 521 s on 16 vCPUs (Intel Xeon).", "r²SCAN+rVV10 relaxation in our DFT code (145 atoms): 25 s on one H100.", "r²SCAN+rVV10 search for a lower electronic state in our DFT code, 8 runs (145 atoms): 331 to 1,386 s each on 16 vCPUs (AMD EPYC, AMD EPYC 9755, Intel Xeon).", "HSE06 search for a lower electronic state in our DFT code, 8 runs (145 atoms): 49 to 73 s each on one H100.", "screened hybrid single point in our DFT code (144 atoms): 53 s on one H200.", "screened hybrid single point with a search for a lower electronic state in our DFT code, 4 runs (145 atoms): 81 to 278 s each on one H100.", "rev-vdW-DF2 single point in our DFT code (144 atoms): 48 s on 16 vCPUs (AMD EPYC).", "rev-vdW-DF2 relaxation with a search for a lower electronic state in our DFT code, 4 runs (145 atoms): 182 to 957 s each on 16 vCPUs (AMD EPYC, AMD EPYC 9755, Intel Xeon).", "r²SCAN+rVV10 spin–orbit single point in our DFT code (144 atoms): 18 s on one H200.", "r²SCAN+rVV10 spin–orbit single point with a search for a lower electronic state in our DFT code, 4 runs (145 atoms): 29 to 80 s each on one H100."]}